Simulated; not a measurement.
{"material": "WSTe on GaSe", "family": "stacked monolayers of unlike semiconductors", "design": {"first": "GaSe", "second": "WSTe"}, "what": "The band offsets of one monolayer on another. The barrier for an electron is the second sheet's conduction edge less the first's, and for a hole the first's valence edge less the second's. Where a sheet's two faces are of different elements, the one named last faces the other sheet. A polar sheet's free structure may be given either way up. No sheet's stability was tested. Structures are Cartesian, in Å.", "method": "Each free sheet is relaxed in r²SCAN+rVV10 within its structure type, after a rough relaxation in PBEsol. Its band edges against the vacuum are HSE06's, with r²SCAN's shift by spin–orbit coupling. A slightly strained common cell, relaxed in r²SCAN+rVV10, adds the dipole that joining makes. It stands for a twisted or incommensurate stack, on which the spacing and binding depend. The sheets' mixing of states and screening of each other are left out, as are excitons, and an alloy is one ordered cell. All is in VASP, without spin polarisation.", "check_against_measurements": {"summary": "No barrier for electrons was scored against a measurement in this family. Five between dichalcogenides of Mo, W or Pt were missed by 0.07 eV on average (Baranowski 2017, Li 2021, Catanzaro 2023, Zhao 2024, Zhang 2025). The one that was found for another sheet, from MoS₂ into BN, is converted from two measurements for holes that disagree (Xing 2020, Huberich 2026), and the calculation is 1.3 eV under their mean. The barrier for holes failed its check, mostly through doubtful measurements that it missed by up to 2.8 eV, as from WSe₂ into SnS₂ (Zribi 2019). It was 0.4 to 0.5 eV too small into BN from three dichalcogenides (Ulstrup 2019, Sushko 2020, Magorrian 2022), and 0.4 too large from MoSe₂ into PbI₂ (Xiao 2020). From WS₂ into GaS it is 0.97 eV, against 0.58 for stoichiometric GaS and 0.92 for a sulphur-poor film (Lu 2021). The least change below is a guess from those misses. No binding energy was checked.", "properties": {"barrier for electrons": {"bar": "unchecked", "least_change_taken_as_resolved": "0.6 eV"}}, "failed": {"barrier for holes": "an error in a change of 1.12 eV, against a bar of 0.35 and 1.07 for predicting no change, mostly through three doubtful measurements among nine"}}, "caution": "Some of these results are doubtful; see the notes after them.", "first": {"name": "GaSe", "formula": "GaSe", "structure_type": "like GaSe, with pairs of bonded cations", "edges_against_the_facing_vacuum_eV": {"r2SCAN": {"valence": -6.069, "conduction": -3.491}, "HSE06": {"valence": -6.356, "conduction": -3.353}, "HSE06_with_spin_orbit_shift": {"valence": -6.333, "conduction": -3.35}}, "edges_in_this_cell's_zone": ["0.28 Å⁻¹ from Γ", "Γ"], "gap_eV": 2.983, "least_direct_gap_eV": 3.05, "vacuum_rise_from_far_to_facing_side_eV": 0.0, "before_relaxing": {"symbols": ["Se", "Ga", "Ga", "Se"], "cell": [[3.7268, 0.0, 0.0], [-1.8634, 3.227503, 0.0], [0.0, 0.0, 18.655148]], "positions": [[0.0, 2.151669, 7.0], [0.0, 0.0, 8.107574], [0.0, 0.0, 10.547574], [0.0, 2.151669, 11.655148]]}, "relaxed": {"symbols": ["Se", "Ga", "Ga", "Se"], "cell": [[3.751026, 0.0, 0.0], [-1.875513, 3.248484, 0.0], [0.0, 0.0, 18.760122]], "positions": [[-0.0, 2.165656, 7.0], [-0.0, 0.0, 8.164081], [-0.0, 0.0, 10.596041], [-0.0, 2.165656, 11.760122]]}}, "second": {"name": "WSTe", "formula": "WTeS", "structure_type": "trigonal prisms, like MoS₂", "edges_against_the_facing_vacuum_eV": {"r2SCAN": {"valence": -4.419, "conduction": -3.064}, "HSE06": {"valence": -4.64, "conduction": -2.903}, "HSE06_with_spin_orbit_shift": {"valence": -4.597, "conduction": -2.948}}, "edges_in_this_cell's_zone": ["0.06 Å⁻¹ from Γ", "K"], "gap_eV": 1.649, "least_direct_gap_eV": 1.746, "vacuum_rise_from_far_to_facing_side_eV": -1.481, "before_relaxing": {"symbols": ["S", "W", "Te"], "cell": [[3.1702, 0.0, 0.0], [-1.5851, 2.745474, 0.0], [0.0, 0.0, 17.635568]], "positions": [[0.0, 1.830316, 7.0], [0.0, 0.0, 8.583144], [0.0, 1.830316, 10.635568]]}, "relaxed": {"symbols": ["S", "W", "Te"], "cell": [[3.349885, 0.0, 0.0], [-1.674943, 2.901086, 0.0], [0.0, 0.0, 17.371237]], "positions": [[-0.0, 1.934057, 7.0], [-0.0, 0.0, 8.476005], [-0.0, 1.934057, 10.371237]]}}, "alignment": "type II, with electrons in GaSe and holes in WSTe, 1.32 eV apart", "barriers_from_first_into_second_eV": {"electron": 0.334, "hole": -1.667}, "stack": {"principal_strains": [[0.0157, 0.0157], [-0.015, -0.015]], "spacing_A": 3.686, "rigid_binding_meV_per_A2": 14.94, "rise_of_second_sheet_by_the_dipole_eV": -0.069, "before_relaxing": {"symbols": ["Se", "Ga", "Ga", "Se", "Se", "Ga", "Ga", "Se", "Se", "Ga", "Ga", "Se", "S", "W", "Te", "S", "W", "Te", "S", "W", "Te", "S", "W", "Te"], "cell": [[6.599149, 0.0, 0.0], [-3.299575, 5.71503, 0.0], [0.0, 0.0, 25.560359]], "positions": [[2.199716, 3.81002, 7.0], [-0.0, 3.81002, 8.164081], [-0.0, 3.81002, 10.596041], [2.199716, 3.81002, 11.760122], [2.199716, 0.0, 7.0], [0.0, 0.0, 8.164081], [0.0, 0.0, 10.596041], [2.199716, 0.0, 11.760122], [-1.099858, 1.90501, 7.0], [3.299574, 1.90501, 8.164081], [3.299574, 1.90501, 10.596041], [-1.099858, 1.90501, 11.760122], [0.309999, 2.07501, 18.560359], [-1.339787, 3.027515, 17.084354], [0.309999, 2.07501, 15.189122], [3.609574, 2.07501, 18.560359], [1.959787, 3.027515, 17.084354], [3.609574, 2.07501, 15.189122], [-1.339788, 4.932525, 18.560359], [0.31, 0.17, 17.084354], [-1.339788, 4.932525, 15.189122], [1.959787, 4.932525, 18.560359], [3.609574, 0.17, 17.084354], [1.959787, 4.932525, 15.189122]]}, "relaxed": {"symbols": ["Se", "Ga", "Ga", "Se", "Se", "Ga", "Ga", "Se", "Se", "Ga", "Ga", "Se", "S", "W", "Te", "S", "W", "Te", "S", "W", "Te", "S", "W", "Te"], "cell": [[6.599149, 0.0, 0.0], [-3.299575, 5.71503, 0.0], [0.0, 0.0, 25.806553]], "positions": [[2.199735, 3.81046, 7.000506], [0.000379, 3.809768, 8.136811], [0.001048, 3.808028, 10.572556], [2.202353, 3.799934, 11.71129], [2.199412, -0.000125, 7.00202], [-0.000692, -0.00026, 8.1371], [-0.001854, 0.000612, 10.574209], [2.205113, 0.009301, 11.701939], [-1.098502, 1.904944, 7.0], [3.301487, 1.905917, 8.135833], [3.30196, 1.907148, 10.565116], [-1.106708, 1.906294, 11.714397], [0.312969, 2.07657, 18.806114], [-1.340208, 3.021478, 17.312644], [0.31625, 2.074938, 15.39298], [3.607721, 2.075466, 18.806058], [1.961267, 3.029776, 17.310365], [3.606715, 2.074001, 15.388417], [-1.340565, 4.929245, 18.806553], [0.309744, 0.171691, 17.31542], [-1.343219, 4.923664, 15.403343], [1.958388, 4.933818, 18.806311], [3.606893, 0.171753, 17.313784], [1.95733, 4.940868, 15.397053]]}}, "notes_on_the_results": {"warnings": ["One barrier is too near zero for this method to settle the type of alignment."]}, "run_times": ["r²SCAN+rVV10 relaxation of a free sheet in VASP, on 9×9 k-points (4 atoms): 320 s on 16 vCPUs (AMD EPYC).", "r²SCAN and HSE06 bands of a free sheet in VASP, on 12×12 k-points (4 atoms): 232 s on 16 vCPUs (AMD EPYC).", "r²SCAN bands of a free sheet with spin–orbit coupling in VASP, on 24×24 k-points (4 atoms): 278 s on 16 vCPUs (AMD EPYC).", "r²SCAN+rVV10 relaxation of a free sheet in VASP, on 10×10 k-points (3 atoms): 247 s on 16 vCPUs (Intel Xeon).", "r²SCAN and HSE06 bands of a free sheet in VASP, on 18×18 k-points (3 atoms): 421 s on 16 vCPUs (AMD EPYC).", "r²SCAN bands of a free sheet with spin–orbit coupling in VASP, on 36×36 k-points (3 atoms): 406 s on 16 vCPUs (Intel Xeon).", "r²SCAN+rVV10 search for the stack's spacing in VASP, on 4×4 k-points (24 atoms): 1,036 s on 16 vCPUs (AMD EPYC).", "r²SCAN+rVV10 relaxation of the stack in VASP, on 4×4 k-points (24 atoms): 1,664 s on 16 vCPUs (AMD EPYC).", "r²SCAN+rVV10 energy and dipole of the stack in VASP, on 4×4 k-points (24 atoms): 369 s on 16 vCPUs (AMD EPYC).", "r²SCAN+rVV10 energy and dipole of the stack's lower sheet in VASP, on 4×4 k-points (12 atoms): 404 s on 16 vCPUs (AMD EPYC).", "r²SCAN+rVV10 energy and dipole of the stack's upper sheet in VASP, on 4×4 k-points (12 atoms): 269 s on 16 vCPUs (Intel Xeon)."]}